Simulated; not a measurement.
{"formula": "TaO2", "space_group": "P4_2/mnm", "property": "dilute substitutional solute", "of": {"solute": "Cu"}, "method": {"name": "r²SCAN supercell, relaxed in a fixed cell and corrected for its strain", "program": "dft", "known_error": "In pure non-magnetic metals, plain r²SCAN missed 22 measured heats of solution by 0.13 eV on average and up to 0.5, 32 changes of volume by 0.6 Å³ and up to 3.8, with transition metals' the worst, and 18 bindings with a vacancy by 0.07 eV and up to 0.2, and all three heats at saturation were 0.3 to 0.7 eV too high; no compound was checked."}, "notes": ["One atom of Cu took the place of one of Ta or O in a supercell of 72 atoms that repeats every 9.9 Å, and the atoms were relaxed in the fixed cell. Each of two unlike sites was calculated.", "The values leave out spin–orbit coupling.", "The remaining notes are on the crystal's structure and ground state.", "A real form can lie above another if it is made at high pressure or temperature. DFT can also misrank two forms, as r²SCAN puts rutile above anatase, and hcp Co above bcc."], "values": {"heat_of_solution_from_its_element_eV": null, "heat_of_solution_at_saturation_eV": null, "change_of_volume_Å3_per_solute_atom": null}, "structure": {"cell": {"a": 4.964, "c": 2.852}, "sites": [["Ta", "2a", 0, 0, 0], ["O", "4f", 0.285, 0.285, 0]], "relaxed_in": "r²SCAN", "starting_structure": "a calculated one from the Materials Project"}, "ground_state": {"method": "r²SCAN", "program": "dft", "energy_above_hull_meV_per_atom": 84, "magnetic_order": "none"}, "notes_on_the_results": {"notes": ["With the Cu on Ta, a check fails. The crystal itself has a lower form, into which the defect lets it relax. With the atom put back, the supercell of 72 atoms relaxes to 22 meV per atom under the crystal, or 1.60 eV in all. There Ta has moved furthest, by 0.15 Å, and to within 0.1 Å the space group is I4_1/a. It seems to shift the Fermi level of so small a supercell, which can make its energy far too high. So the numbers below are only as calculated, and none counts as a value.", "Its heat of solution on Ta is 2.33 eV, counted from fcc Cu (space group Fm-3m). By these energies the host lies above a mixture of other phases, and so can't grow in equilibrium. The conditions that those would set stand in for its growth, with a chemical potential, counted from the element at 0 K, of −0.11 eV for Ta. The heat would be 3.49 eV on O. None of the compounds of Cu that were calculated would form first in that growth, so the heat at saturation is the same. The higher the heat at saturation, the less dissolves. The host lies 84 meV per atom above its competing phases of other formulas, and is taken as level with them for the chemical potentials, which is a convention: setting them by the host and some of those phases could move a heat by many times that much.", "With the Cu on Ta, relaxing moves the nearest atoms: 6 O by 0.04 to 0.29 Å outwards. The Cu ends 0.35 Å off the site, and as nearest neighbours has 6 O at 2.00 to 2.50 Å. By the cell's stress and the host's bulk modulus, each atom of Cu would swell the crystal by 2.2 Å³, or 19% of a mean atom's volume. The solute is set against the supercell relaxed without it, which lies 1.60 eV under the undistorted crystal. The Cu itself has next to no moment. The cell has a net moment of 0.98 μB. The host's largest moments, up to 0.18 μB, are on 1 Ta at 7.0 Å from the solute's site. The heat is that of this magnetic state, though a real metal may screen such moments, and the functional may overstate them.", "With the Cu on O, a check fails. The crystal itself has a lower form, into which the defect lets it relax. With the atom put back, the supercell of 72 atoms relaxes to 22 meV per atom under the crystal, or 1.60 eV in all. There Ta has moved furthest, by 0.15 Å, and to within 0.1 Å the space group is I4_1/a. That bears only on a much dearer site's figure.", "No site between the atoms was calculated. Each cell was relaxed again after the Cu had been pushed 0.3 Å off its place, so that no symmetry could hold it. That lowered the cell's energy by 0.65 eV for the lone Cu on Ta and 2.51 eV for the lone Cu on O, and the results above are for those forms. A lower form may still have been missed. Zero-point motion and the entropy of vibrations are left out.", "The remaining notes are on the crystal's structure and ground state.", "Another structure of this formula, in space group I4_1/a, lies 45 meV per atom below the crystal."]}, "run_times": {"this_property": ["Choice of a supercell: 3 s on 16 vCPUs (AMD EPYC).", "r²SCAN single point (6 atoms, 2,400 k-points): 10 s on 4 vCPUs (AMD EPYC).", "r²SCAN single point, 2 runs (6 atoms, 2,400 k-points): 12 to 14 s each on 4 vCPUs (AMD EPYC).", "r²SCAN single point, 11 runs (72 atoms): from 35 s (16 k-points, spin-polarised) to 6.2 min (200 k-points) on 16 vCPUs, summing to 24 min.", "r²SCAN single point (72 atoms, 200 k-points, spin-polarised): 7.4 min on 32 vCPUs (AMD EPYC).", "r²SCAN relaxation in a fixed cell, 9 runs (72 atoms, 16 k-points): from 39 s (11 steps) to 7.1 min (spin-polarised, 24 steps) on 16 vCPUs (AMD EPYC), summing to 14 min.", "Together these used 14 vCPU-hours.", "Its runs, timed or not, include those on the perfect crystal, but not any shared ones behind its elements' energies and its competing phases."]}}